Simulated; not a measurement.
{"formula": "Sr2CoF6", "space_group": "P2_1/c", "property": "infrared spectrum", "method": {"name": "r²SCAN+U (U = 2.3 eV on Co), from the harmonic vibrations at Γ and the Born charges, with those charges from Berry phases, and with the electronic permittivity in HSE06", "program": "dft", "known_error": "In our tests of r²SCAN on 200 measured infrared and Raman lines of 41 crystals, half of the frequencies were within 1.6% and nine in ten within 7%, soft ones worst, but no intensity was compared with a measurement; none of those tests was on a magnet."}, "notes": ["In our tests HSE06's electronic permittivity was 5% below the measured one in MnO, and 7 to 25% below PBEsol+U's in four oxides.", "By symmetry, the optical modes are 12Ag + 12Bg, seen in Raman spectra alone; and 14Au + 13Bu, seen in infrared spectra alone.", "Only a few kinds of bond are examined in naming a mode's motion, so it may also stretch others.", "The lines are at their harmonic, transverse frequencies. Stability away from Γ wasn't calculated. Intensities are areas, averaged over directions and for a mole of the formula as it's written. A relative one has the largest as 100, and is null where symmetry forbids the line. Brackets give the direction of the field that is absorbed. Only the main shares of the kinetic energy are given.", "The remaining notes are on the crystal's structure and ground state.", "In our tests on five chlorides and bromides, the gap in r²SCAN with a U was up to 1.5 eV too narrow. We have tested no fluoride, whose gap may be several eV too narrow.", "r²SCAN+U can choose the wrong magnetic order, or give one to a crystal that really has none."], "caution": "Some of these results are doubtful; see the notes after them.", "structure": {"cell": {"a": 5.308, "b": 6.546, "c": 8.975, "beta": 121.91}, "sites": [["Sr", "4e", 0.2831, 0.1047, 0.7388], ["Co", "2a", 0, 0, 0], ["F", "4e", 0.1348, 0.0434, 0.251], ["F", "4e", 0.1964, 0.7148, 0.0627], ["F", "4e", 0.372, 0.1499, 0.0513]], "relaxed_in": "r²SCAN+U (U = 2.3 eV on Co)", "starting_structure": "a calculated one from the Alexandria database"}, "values": {"infrared_active_lines": 27, "strongest_line_cm-1": 284, "its_intensity_km_per_mol": 178, "total_intensity_km_per_mol": 1836, "highest_polar_longitudinal_frequency_cm-1": 485, "lines": [{"frequency_cm-1": 87, "symmetry": "Au (∥ b)", "relative_intensity": 0, "raman_active": false, "kinetic_energy": "Sr 61%, Co 21%, F 18%"}, {"frequency_cm-1": 91, "symmetry": "Bg", "relative_intensity": null, "raman_active": true, "kinetic_energy": "Sr 90%"}, {"frequency_cm-1": 99, "symmetry": "Bu (⊥ b)", "relative_intensity": 15, "raman_active": false, "kinetic_energy": "F 38%, Co 32%, Sr 30%"}, {"frequency_cm-1": 101, "symmetry": "Au (∥ b)", "relative_intensity": 0, "raman_active": false, "kinetic_energy": "Sr 65%, Co 20%"}, {"frequency_cm-1": 101, "symmetry": "Ag", "relative_intensity": null, "raman_active": true, "kinetic_energy": "Sr 82%, F 18%"}, {"frequency_cm-1": 110, "symmetry": "Bg", "relative_intensity": null, "raman_active": true, "kinetic_energy": "F 89%", "motion": "turns CoF₆ groups"}, {"frequency_cm-1": 119, "symmetry": "Ag", "relative_intensity": null, "raman_active": true, "kinetic_energy": "Sr 93%"}, {"frequency_cm-1": 133, "symmetry": "Au (∥ b)", "relative_intensity": 3, "raman_active": false, "kinetic_energy": "F 51%, Co 44%", "motion": "shifts CoF₆ groups"}, {"frequency_cm-1": 134, "symmetry": "Ag", "relative_intensity": null, "raman_active": true, "kinetic_energy": "Sr 70%, F 30%"}, {"frequency_cm-1": 141, "symmetry": "Bu (⊥ b)", "relative_intensity": 61, "raman_active": false, "kinetic_energy": "F 35%, Sr 34%, Co 31%"}, {"frequency_cm-1": 145, "symmetry": "Au (∥ b)", "relative_intensity": 3, "raman_active": false, "kinetic_energy": "F 43%, Sr 41%, Co 16%"}, {"frequency_cm-1": 147, "symmetry": "Bu (⊥ b)", "relative_intensity": 80, "raman_active": false, "kinetic_energy": "Sr 41%, F 34%, Co 25%"}, {"frequency_cm-1": 150, "symmetry": "Ag", "relative_intensity": null, "raman_active": true, "kinetic_energy": "F 68%, Sr 32%", "motion": "turns CoF₆ groups"}, {"frequency_cm-1": 154, "symmetry": "Bg", "relative_intensity": null, "raman_active": true, "kinetic_energy": "Sr 87%"}, {"frequency_cm-1": 164, "symmetry": "Au (∥ b)", "relative_intensity": 40, "raman_active": false, "kinetic_energy": "F 69%, Sr 20%", "motion": "bends CoF₆ groups"}, {"frequency_cm-1": 179, "symmetry": "Bu (⊥ b)", "relative_intensity": 21, "raman_active": false, "kinetic_energy": "F 52%, Sr 36%"}, {"frequency_cm-1": 186, "symmetry": "Bg", "relative_intensity": null, "raman_active": true, "kinetic_energy": "Sr 63%, F 37%"}, {"frequency_cm-1": 186, "symmetry": "Ag", "relative_intensity": null, "raman_active": true, "kinetic_energy": "F 97%", "motion": "turns CoF₆ groups"}, {"frequency_cm-1": 191, "symmetry": "Au (∥ b)", "relative_intensity": 6, "raman_active": false, "kinetic_energy": "F 66%, Co 17%, Sr 17%", "motion": "bends CoF₆ groups"}, {"frequency_cm-1": 191, "symmetry": "Bg", "relative_intensity": null, "raman_active": true, "kinetic_energy": "F 91%", "motion": "turns CoF₆ groups"}, {"frequency_cm-1": 199, "symmetry": "Bu (⊥ b)", "relative_intensity": 35, "raman_active": false, "kinetic_energy": "F 66%, Sr 23%", "motion": "bends CoF₆ groups"}, {"frequency_cm-1": 199, "symmetry": "Au (∥ b)", "relative_intensity": 29, "raman_active": false, "kinetic_energy": "F 63%, Sr 20%, Co 17%", "motion": "bends CoF₆ groups"}, {"frequency_cm-1": 200, "symmetry": "Ag", "relative_intensity": null, "raman_active": true, "kinetic_energy": "F 98%"}, {"frequency_cm-1": 220, "symmetry": "Bu (⊥ b)", "relative_intensity": 67, "raman_active": false, "kinetic_energy": "F 85%", "motion": "bends CoF₆ groups"}, {"frequency_cm-1": 221, "symmetry": "Bg", "relative_intensity": null, "raman_active": true, "kinetic_energy": "F 86%"}, {"frequency_cm-1": 225, "symmetry": "Bu (⊥ b)", "relative_intensity": 21, "raman_active": false, "kinetic_energy": "F 71%, Co 22%", "motion": "bends CoF₆ groups"}, {"frequency_cm-1": 227, "symmetry": "Au (∥ b)", "relative_intensity": 7, "raman_active": false, "kinetic_energy": "F 65%, Co 26%", "motion": "bends CoF₆ groups"}, {"frequency_cm-1": 239, "symmetry": "Bg", "relative_intensity": null, "raman_active": true, "kinetic_energy": "F 92%"}, {"frequency_cm-1": 245, "symmetry": "Ag", "relative_intensity": null, "raman_active": true, "kinetic_energy": "F 98%"}, {"frequency_cm-1": 246, "symmetry": "Bu (⊥ b)", "relative_intensity": 63, "raman_active": false, "kinetic_energy": "F 70%, Co 16%", "motion": "bends CoF₆ groups"}, {"frequency_cm-1": 258, "symmetry": "Au (∥ b)", "relative_intensity": 42, "raman_active": false, "kinetic_energy": "F 90%", "motion": "bends CoF₆ groups"}, {"frequency_cm-1": 264, "symmetry": "Ag", "relative_intensity": null, "raman_active": true, "kinetic_energy": "F 97%"}, {"frequency_cm-1": 278, "symmetry": "Ag", "relative_intensity": null, "raman_active": true, "kinetic_energy": "F 90%"}, {"frequency_cm-1": 283, "symmetry": "Bg", "relative_intensity": null, "raman_active": true, "kinetic_energy": "F 94%"}, {"frequency_cm-1": 284, "symmetry": "Bu (⊥ b)", "relative_intensity": 100, "raman_active": false, "kinetic_energy": "F 83%", "motion": "bends CoF₆ groups"}, {"frequency_cm-1": 298, "symmetry": "Au (∥ b)", "relative_intensity": 76, "raman_active": false, "kinetic_energy": "F 89%", "motion": "bends CoF₆ groups"}, {"frequency_cm-1": 301, "symmetry": "Bg", "relative_intensity": null, "raman_active": true, "kinetic_energy": "F 96%", "motion": "bends CoF₆ groups"}, {"frequency_cm-1": 305, "symmetry": "Au (∥ b)", "relative_intensity": 88, "raman_active": false, "kinetic_energy": "F 87%", "motion": "bends CoF₆ groups"}, {"frequency_cm-1": 307, "symmetry": "Ag", "relative_intensity": null, "raman_active": true, "kinetic_energy": "F 98%", "motion": "bends CoF₆ groups"}, {"frequency_cm-1": 319, "symmetry": "Ag", "relative_intensity": null, "raman_active": true, "kinetic_energy": "F 100%", "motion": "stretches Co–F antisymmetrically"}, {"frequency_cm-1": 326, "symmetry": "Bu (⊥ b)", "relative_intensity": 8, "raman_active": false, "kinetic_energy": "F 83%, Co 15%", "motion": "bends CoF₆ groups"}, {"frequency_cm-1": 342, "symmetry": "Bg", "relative_intensity": null, "raman_active": true, "kinetic_energy": "F 96%", "motion": "stretches Co–F antisymmetrically"}, {"frequency_cm-1": 349, "symmetry": "Bu (⊥ b)", "relative_intensity": 31, "raman_active": false, "kinetic_energy": "F 90%", "motion": "stretches Co–F antisymmetrically"}, {"frequency_cm-1": 353, "symmetry": "Bg", "relative_intensity": null, "raman_active": true, "kinetic_energy": "F 98%", "motion": "bends CoF₆ groups"}, {"frequency_cm-1": 363, "symmetry": "Au (∥ b)", "relative_intensity": 47, "raman_active": false, "kinetic_energy": "F 84%, Co 15%", "motion": "stretches Co–F antisymmetrically"}, {"frequency_cm-1": 394, "symmetry": "Au (∥ b)", "relative_intensity": 30, "raman_active": false, "kinetic_energy": "F 66%, Co 33%", "motion": "stretches Co–F antisymmetrically"}, {"frequency_cm-1": 396, "symmetry": "Bu (⊥ b)", "relative_intensity": 76, "raman_active": false, "kinetic_energy": "F 66%, Co 34%", "motion": "stretches Co–F antisymmetrically"}, {"frequency_cm-1": 432, "symmetry": "Bu (⊥ b)", "relative_intensity": 82, "raman_active": false, "kinetic_energy": "F 63%, Co 36%", "motion": "stretches Co–F antisymmetrically"}, {"frequency_cm-1": 433, "symmetry": "Ag", "relative_intensity": null, "raman_active": true, "kinetic_energy": "F 100%", "motion": "stretches Co–F symmetrically"}, {"frequency_cm-1": 437, "symmetry": "Bg", "relative_intensity": null, "raman_active": true, "kinetic_energy": "F 98%", "motion": "stretches Co–F symmetrically"}, {"frequency_cm-1": 442, "symmetry": "Au (∥ b)", "relative_intensity": 0, "raman_active": false, "kinetic_energy": "F 61%, Co 38%", "motion": "stretches Co–F antisymmetrically"}]}, "ground_state": {"method": "r²SCAN+U", "program": "dft", "energy_above_hull_meV_per_atom": 54, "magnetic_order": "ferromagnetic", "kind_of_order_is_decided_in_this_method": false}, "notes_on_the_results": {"notes": ["The second strongest line, at 305 cm⁻¹, is 88% as strong as the strongest, so a small error could make them change places.", "The Born charges, as means over directions and each element's atoms, are 2.44 for Sr, 1.95 for Co and −1.14 for F. A line's dipole needn't follow from the mean Born charges, since their principal values run from −1.54 to −0.79 for F.", "The remaining notes are on the crystal's structure and ground state.", "The magnetic order is undecided, since the lowest states are too close to rank with confidence."]}, "run_times": {"this_property": ["r²SCAN+U finite-difference Γ-point phonons with their ground state (18 atoms, 36 k-points, spin-polarised): 2.6 min on 16 vCPUs (AMD EPYC).", "r²SCAN+U single point with Berry-phase polarisation, 28 runs (18 atoms, 60 k-points, spin-polarised): 13 to 47 s each on 16 vCPUs, summing to 13 min.", "HSE06 single point (18 atoms, 12 k-points, spin-polarised): 99 s on 16 vCPUs (AMD EPYC).", "HSE06 DFPT permittivity and Born charges with their ground state (18 atoms, 12 k-points, further k-points of its own for the field's response, spin-polarised): 3.7 min on 16 vCPUs (AMD EPYC).", "Together these used 5.6 vCPU-hours."]}}